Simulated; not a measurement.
{"material": "amorphous Ga₀.₉Hf₀.₁O₁.₅₅ on Ge₇Sn", "family": "amorphous insulators on silicon, germanium and other cubic channels", "design": {"channel": "Ge7Sn", "host": "Ga", "guest": "Hf", "share": 0.1, "nitrogen": 0}, "what": "one periodic stack of amorphous Ga₀.₉Hf₀.₁O₁.₅₅ and Ge₇Sn(001), with two interfaces", "formula": "Ga54Hf6Sn12Ge76O109", "method": "A stack is periodic, with two abrupt interfaces on Ge₇Sn(001), and has no native oxide, interlayer, hydrogen or fixed charge. The insulator has just enough extra anions to take the electrons of the faces' cut bonds. The channel is an unstrained, ordered cell of eight atoms, and not a random alloy. The insulator was melted and quenched between the faces by the learned potential PET-MAD, with every mass set to 25 u, under restraints that keep the channel whole, its back bonds free of anions, the anions apart and the film unpolarised. Then r²SCAN relaxed it for up to about eight steps at one k-point, with the channel's inner planes held, and lined up the two sides by the potentials at their atoms. The insulator's edges are medians over 6 cells of the glass alone, which PET-MAD quenched and r²SCAN relaxed. They are from PBE0 with 1/ε∞ of exact exchange, in one snapshot of PET-MAD's zero-point and 300 K vibrations. The channel's edges are HSE06's at r²SCAN's lattice, with the valence edge raised as spin–orbit coupling raises r²SCAN's. The code is our DFT code, but for the channel's lattice and spin–orbit shift and the glass's ε∞, which are VASP's.", "check_against_measurements": {"summary": "This method failed its check, against internal photoemission from one group on 12 channels and photoemission from seven groups on silicon. Between channels, a change in the insulator's conduction edge over the channel's valence edge was 0.68 eV off (root mean square), where 0.5 was allowed and predicting no change gives 0.70. A change of insulator was 0.69 eV off for electrons, against 0.64, and 0.87 for holes, against 0.92. Without silica, both were about twice as far off as predicting no change. Against internal photoemission, the conduction edges of insulators other than silica lay 0.5 eV too low on silicon, on average, and 0.5 eV too high on germanium. Barriers for holes were 0.7 eV too high on average, and Al₂O₃'s and HfO₂'s on silicon 0.9 to 2.3 eV too high. Nine of the alloy channels weren't compared, SiGe among them. The channel's gap, which the barrier for electrons subtracts, is unchecked, as are the density, the permittivity and the bonds.", "properties": {}}, "caveats": ["The potential feels no long-range field, and it sets where the ions near the interface end up, and so the interface's dipole. Melting eight pairs again in r²SCAN moved their mean barriers by up to 0.7 eV, and the standard errors leave that out.", "A stack has a gap if r²SCAN gives it over 0.3 eV at its one k-point. The others are averaged in, and the mean is unsound if they are the majority.", "By our own rule, a cell is partly crystallised if its cations' strongest Bragg peak is over half a perfect crystal's. Glassy ones have 0.15 to 0.4 of it, and some lie between.", "The hybrid's gaps of these glasses can miss those of real films by about 2 eV either way. Silica's is 9.9 eV against a measured 8.9 (Afanas'ev and Stesmans, 2000)."], "caution": "Some of these results are doubtful; see the notes after them.", "this_stack": {"electron_barrier_ev": 0.712, "hole_barrier_ev": 4.141, "r2scan_gap_at_one_k_point_ev": 0.231}, "mean_of_all_stacks": {"electron_barrier_ev": 0.697, "hole_barrier_ev": 4.155, "percent_with_a_gap": 60.0}, "partly_crystallised": false, "strongest_bragg_peak_of_the_cations": 0.24, "mean_atom_of_the_channel_faces": {"bonds_to_insulator_anions": 2.062, "bonds_to_insulator_cations": 0.062, "bonds_along_the_face": 0.0, "share_with_under_four_bonds": 0.0}, "largest_force_left_ev_angstrom": 0.048, "quench_ps": 15.3, "structure_from_learned_potential": {"lattice_angstrom": [[11.592, 0.0, 0.0], [0.0, 11.592, 0.0], [0.0, 0.0, 32.388]], "sites_fractional": [["Ge", 0.9872, 0.9641, 0.4536], ["Ge", 0.2701, 0.2747, 0.4492], ["Ge", 0.0427, 0.5219, 0.4535], ["Ge", 0.2416, 0.7363, 0.4581], ["Ge", 0.5076, 0.0367, 0.4734], ["Ge", 0.7278, 0.2214, 0.4518], ["Ge", 0.5055, 0.4519, 0.461], ["Ge", 0.7583, 0.7885, 0.4456], ["Ge", 0.1366, 0.3845, 0.4041], ["Sn", 0.3824, 0.1068, 0.409], ["Ge", 0.1257, 0.861, 0.4071], ["Sn", 0.4001, 0.6242, 0.4142], ["Ge", 0.6254, 0.3601, 0.4054], ["Sn", 0.8835, 0.1179, 0.4062], ["Ge", 0.6185, 0.9013, 0.4031], ["Sn", 0.8735, 0.6223, 0.4086], ["Ge", 0.0074, 0.2581, 0.3608], ["Ge", 0.2426, 0.9891, 0.361], ["Ge", 0.0024, 0.7475, 0.3592], ["Ge", 0.2612, 0.5084, 0.3606], ["Ge", 0.4995, 0.2469, 0.3594], ["Ge", 0.751, 0.0002, 0.3566], ["Ge", 0.5108, 0.7579, 0.3607], ["Ge", 0.7451, 0.4914, 0.3609], ["Ge", 0.125, 0.125, 0.3147], ["Ge", 0.375, 0.375, 0.3147], ["Ge", 0.125, 0.625, 0.3147], ["Ge", 0.375, 0.875, 0.3147], ["Ge", 0.625, 0.125, 0.3147], ["Ge", 0.875, 0.375, 0.3147], ["Ge", 0.625, 0.625, 0.3147], ["Ge", 0.875, 0.875, 0.3147], ["Ge", 0.0041, 0.9959, 0.2714], ["Ge", 0.2459, 0.2541, 0.2714], ["Ge", 0.0041, 0.4959, 0.2714], ["Ge", 0.2459, 0.7541, 0.2714], ["Ge", 0.5041, 0.9959, 0.2714], ["Ge", 0.7459, 0.2541, 0.2714], ["Ge", 0.5041, 0.4959, 0.2714], ["Ge", 0.7459, 0.7541, 0.2714], ["Ge", 0.125, 0.375, 0.2252], ["Sn", 0.375, 0.125, 0.2252], ["Ge", 0.125, 0.875, 0.2252], ["Sn", 0.375, 0.625, 0.2252], ["Ge", 0.625, 0.375, 0.2252], ["Sn", 0.875, 0.125, 0.2252], ["Ge", 0.625, 0.875, 0.2252], ["Sn", 0.875, 0.625, 0.2252], ["Ge", 0.0041, 0.2541, 0.179], ["Ge", 0.2459, 0.9959, 0.179], ["Ge", 0.0041, 0.7541, 0.179], ["Ge", 0.2459, 0.4959, 0.179], ["Ge", 0.5041, 0.2541, 0.179], ["Ge", 0.7459, 0.9959, 0.179], ["Ge", 0.5041, 0.7541, 0.179], ["Ge", 0.7459, 0.4959, 0.179], ["Ge", 0.125, 0.125, 0.1357], ["Ge", 0.375, 0.375, 0.1357], ["Ge", 0.125, 0.625, 0.1357], ["Ge", 0.375, 0.875, 0.1357], ["Ge", 0.625, 0.125, 0.1357], ["Ge", 0.875, 0.375, 0.1357], ["Ge", 0.625, 0.625, 0.1357], ["Ge", 0.875, 0.875, 0.1357], ["Ge", 0.9974, 0.0025, 0.0945], ["Ge", 0.2584, 0.2465, 0.0922], ["Ge", 0.0019, 0.4997, 0.0928], ["Ge", 0.2543, 0.7512, 0.0929], ["Ge", 0.5106, 0.995, 0.0886], ["Ge", 0.7399, 0.26, 0.0926], ["Ge", 0.4964, 0.5048, 0.0907], ["Ge", 0.7562, 0.7417, 0.0881], ["Ge", 0.1272, 0.3729, 0.0543], ["Sn", 0.3893, 0.1298, 0.0394], ["Ge", 0.1295, 0.882, 0.0553], ["Sn", 0.3728, 0.6293, 0.0385], ["Ge", 0.6265, 0.389, 0.0467], ["Sn", 0.8659, 0.129, 0.0472], ["Ge", 0.6411, 0.8704, 0.0426], ["Sn", 0.8907, 0.6125, 0.0356], ["Ge", 0.0217, 0.2484, 0.0088], ["Ge", 0.2161, 0.0233, 0.0073], ["Ge", 0.0268, 0.7734, 0.0018], ["Ge", 0.2273, 0.4815, 0.9999], ["Ge", 0.5321, 0.2591, 0.9967], ["Ge", 0.7989, 0.9625, 0.9996], ["Ge", 0.5099, 0.7721, 0.9926], ["Ge", 0.7674, 0.4527, 0.9909], ["Ga", 0.4821, 0.5282, 0.7768], ["Ga", 0.3428, 0.4632, 0.6958], ["O", 0.9062, 0.6803, 0.7109], ["Ga", 0.1783, 0.0909, 0.622], ["Ga", 0.2739, 0.6902, 0.8312], ["Ga", 0.6743, 0.0415, 0.8573], ["O", 0.396, 0.9957, 0.7039], ["Ga", 0.3537, 0.3858, 0.8369], ["O", 0.3147, 0.1593, 0.924], ["Ga", 0.768, 0.9979, 0.5729], ["Ga", 0.8795, 0.8952, 0.8132], ["Ga", 0.9346, 0.9629, 0.6452], ["O", 0.6979, 0.5464, 0.9527], ["O", 0.8119, 0.1822, 0.7289], ["O", 0.3597, 0.4223, 0.9804], ["O", 0.4412, 0.7388, 0.8517], ["Hf", 0.4045, 0.9219, 0.8377], ["O", 0.6003, 0.1404, 0.6524], ["Ga", 0.9526, 0.2639, 0.9165], ["O", 0.1593, 0.1074, 0.7273], ["O", 0.1682, 0.1225, 0.8471], ["O", 0.1113, 0.7488, 0.956], ["Ga", 0.5051, 0.3675, 0.5563], ["Ga", 0.9111, 0.0203, 0.9059], ["Ga", 0.3618, 0.4969, 0.9301], ["O", 0.0478, 0.641, 0.5647], ["Ga", 0.1354, 0.8367, 0.7815], ["O", 0.3163, 0.9367, 0.8893], ["Ga", 0.7202, 0.5416, 0.8354], ["Ga", 0.6981, 0.2243, 0.6171], ["O", 0.5249, 0.3047, 0.9416], ["O", 0.7516, 0.1604, 0.5686], ["Ga", 0.6924, 0.7379, 0.5385], ["O", 0.3926, 0.2563, 0.5744], ["O", 0.2934, 0.7954, 0.5046], ["Hf", 0.1838, 0.0664, 0.9035], ["Ga", 0.7125, 0.1631, 0.9398], ["Ga", 0.1043, 0.2551, 0.83], ["Ga", 0.9294, 0.5517, 0.5429], ["O", 0.9345, 0.8063, 0.6287], ["O", 0.3708, 0.6609, 0.9343], ["O", 0.1389, 0.6275, 0.4742], ["O", 0.0256, 0.057, 0.6132], ["O", 0.0267, 0.9464, 0.7863], ["O", 0.7474, 0.3382, 0.9531], ["O", 0.2821, 0.4488, 0.8837], ["Ga", 0.5274, 0.2386, 0.6918], ["O", 0.5901, 0.7517, 0.9433], ["O", 0.8381, 0.6846, 0.5545], ["Ga", 0.7978, 0.3098, 0.6977], ["Ga", 0.1647, 0.2538, 0.7011], ["Ga", 0.647, 0.9869, 0.6634], ["O", 0.1847, 0.8442, 0.7262], ["O", 0.0502, 0.3341, 0.8788], ["Hf", 0.9736, 0.0904, 0.7466], ["Ga", 0.6362, 0.4203, 0.9164], ["O", 0.8467, 0.5509, 0.8046], ["O", 0.6172, 0.3559, 0.6004], ["O", 0.3352, 0.5512, 0.8056], ["Ga", 0.2085, 0.4761, 0.7695], ["Ga", 0.5039, 0.2126, 0.8027], ["Ga", 0.6687, 0.8233, 0.7462], ["O", 0.3805, 0.8857, 0.5839], ["O", 0.7444, 0.5244, 0.6546], ["Ga", 0.0478, 0.0295, 0.5513], ["Ga", 0.4557, 0.1945, 0.9061], ["O", 0.7791, 0.0006, 0.6319], ["O", 0.0355, 0.576, 0.8714], ["O", 0.2173, 0.3533, 0.81], ["O", 0.9608, 0.9931, 0.6982], ["O", 0.7922, 0.3052, 0.4907], ["O", 0.8344, 0.0192, 0.7783], ["O", 0.6418, 0.3494, 0.6918], ["Ga", 0.9901, 0.6077, 0.8147], ["Ga", 0.0993, 0.3296, 0.5336], ["Ga", 0.8478, 0.2714, 0.5405], ["O", 0.8595, 0.4237, 0.5679], ["Hf", 0.02, 0.7489, 0.894], ["O", 0.7451, 0.8052, 0.7947], ["Ga", 0.734, 0.6868, 0.9266], ["O", 0.8798, 0.7257, 0.9287], ["Ga", 0.9652, 0.3713, 0.7576], ["Ga", 0.967, 0.7904, 0.5713], ["Ga", 0.2372, 0.9852, 0.7065], ["O", 0.9942, 0.2156, 0.5452], ["O", 0.2604, 0.4752, 0.6468], ["O", 0.139, 0.1545, 0.9991], ["O", 0.3752, 0.7552, 0.6766], ["O", 0.2006, 0.9607, 0.9584], ["O", 0.6679, 0.6744, 0.8729], ["O", 0.5041, 0.5092, 0.9024], ["O", 0.8173, 0.9711, 0.8613], ["Ga", 0.3091, 0.3495, 0.6131], ["O", 0.2221, 0.2287, 0.647], ["O", 0.5688, 0.4312, 0.5107], ["Ga", 0.5916, 0.4481, 0.6483], ["O", 0.5774, 0.9126, 0.8512], ["O", 0.5222, 0.8481, 0.7718], ["Ga", 0.3143, 0.1631, 0.5368], ["O", 0.0662, 0.0181, 0.4947], ["O", 0.4076, 0.4694, 0.581], ["O", 0.597, 0.1136, 0.9009], ["O", 0.0124, 0.4533, 0.5052], ["O", 0.7073, 0.4166, 0.8673], ["O", 0.258, 0.3589, 0.728], ["O", 0.5509, 0.8714, 0.65], ["Ga", 0.1242, 0.4669, 0.8967], ["O", 0.1673, 0.5095, 0.9502], ["O", 0.052, 0.4888, 0.7766], ["O", 0.5992, 0.6076, 0.8014], ["O", 0.2858, 0.6701, 0.5865], ["O", 0.4291, 0.0746, 0.5189], ["Ga", 0.2334, 0.7125, 0.699], ["O", 0.9821, 0.3344, 0.9661], ["O", 0.0104, 0.2768, 0.7121], ["O", 0.1368, 0.6875, 0.6552], ["O", 0.1081, 0.8696, 0.5654], ["O", 0.9304, 0.888, 0.9906], ["O", 0.8296, 0.2938, 0.6416], ["O", 0.2034, 0.731, 0.8811], ["O", 0.6392, 0.1482, 0.9902], ["O", 0.4369, 0.3484, 0.6641], ["O", 0.4381, 0.2554, 0.8541], ["O", 0.2132, 0.2521, 0.5024], ["O", 0.2009, 0.093, 0.5661], ["O", 0.838, 0.4361, 0.729], ["Hf", 0.2707, 0.8099, 0.9336], ["O", 0.395, 0.8581, 0.9758], ["O", 0.6354, 0.1228, 0.4789], ["O", 0.4688, 0.3731, 0.7917], ["Ga", 0.5053, 0.6705, 0.8996], ["O", 0.475, 0.5438, 0.7194], ["O", 0.1678, 0.4024, 0.5782], ["O", 0.5271, 0.8937, 0.4903], ["O", 0.6602, 0.6961, 0.7118], ["O", 0.874, 0.8678, 0.4709], ["O", 0.0286, 0.124, 0.924], ["Hf", 0.1542, 0.5632, 0.6077], ["Ga", 0.9785, 0.6849, 0.6625], ["O", 0.6602, 0.8902, 0.5595], ["O", 0.5369, 0.7092, 0.5561], ["O", 0.7885, 0.0111, 0.9474], ["O", 0.0399, 0.9218, 0.8949], ["O", 0.9882, 0.2403, 0.7912], ["Ga", 0.7089, 0.1019, 0.7602], ["O", 0.6932, 0.7049, 0.4845], ["O", 0.8268, 0.1806, 0.8994], ["Ga", 0.4985, 0.8726, 0.5451], ["O", 0.5205, 0.5911, 0.6388], ["Ga", 0.8582, 0.4473, 0.6246], ["O", 0.2838, 0.841, 0.8053], ["Ga", 0.7875, 0.5814, 0.7078], ["Ga", 0.4841, 0.9965, 0.7495], ["Ga", 0.5149, 0.6798, 0.6864], ["O", 0.904, 0.9398, 0.5559], ["Ga", 0.2499, 0.809, 0.5583], ["O", 0.4253, 0.0607, 0.7993], ["Ga", 0.6085, 0.7659, 0.8253], ["O", 0.6551, 0.9733, 0.7223], ["O", 0.6487, 0.1412, 0.8121], ["Ga", 0.4407, 0.6207, 0.5882], ["O", 0.2515, 0.5779, 0.726], ["O", 0.9857, 0.5349, 0.636], ["Ga", 0.3947, 0.8946, 0.6445], ["O", 0.3837, 0.3603, 0.4703], ["O", 0.2459, 0.9656, 0.6488], ["O", 0.1323, 0.6838, 0.7978], ["O", 0.9476, 0.7637, 0.8372], ["O", 0.5442, 0.1643, 0.7424]]}, "structure_after_r2scan": {"lattice_angstrom": [[11.592, 0.0, 0.0], [0.0, 11.592, 0.0], [0.0, 0.0, 32.388]], "sites_fractional": [["Ge", 0.9711, 0.9689, 0.4503], ["Ge", 0.2463, 0.2874, 0.4467], ["Ge", 0.0225, 0.5332, 0.4505], ["Ge", 0.2256, 0.7422, 0.4555], ["Ge", 0.4816, 0.0537, 0.4722], ["Ge", 0.7073, 0.2262, 0.4489], ["Ge", 0.4851, 0.4578, 0.458], ["Ge", 0.7399, 0.7991, 0.4428], ["Ge", 0.1184, 0.396, 0.4016], ["Sn", 0.3618, 0.1199, 0.4082], ["Ge", 0.1132, 0.8659, 0.4061], ["Sn", 0.3908, 0.6349, 0.4145], ["Ge", 0.609, 0.365, 0.4041], ["Sn", 0.8685, 0.1245, 0.4058], ["Ge", 0.6027, 0.9143, 0.401], ["Sn", 0.855, 0.6322, 0.4067], ["Ge", 0.0019, 0.2559, 0.3595], ["Ge", 0.2382, 0.9873, 0.3599], ["Ge", 0.9983, 0.7461, 0.3581], ["Ge", 0.2589, 0.5096, 0.3602], ["Ge", 0.4933, 0.2453, 0.358], ["Ge", 0.7477, 0.9977, 0.3554], ["Ge", 0.5111, 0.7592, 0.3594], ["Ge", 0.7401, 0.4886, 0.3596], ["Ge", 0.125, 0.125, 0.3147], ["Ge", 0.375, 0.375, 0.3147], ["Ge", 0.125, 0.625, 0.3147], ["Ge", 0.375, 0.875, 0.3147], ["Ge", 0.625, 0.125, 0.3147], ["Ge", 0.875, 0.375, 0.3147], ["Ge", 0.625, 0.625, 0.3147], ["Ge", 0.875, 0.875, 0.3147], ["Ge", 0.0041, 0.9959, 0.2714], ["Ge", 0.2459, 0.2541, 0.2714], ["Ge", 0.0041, 0.4959, 0.2714], ["Ge", 0.2459, 0.7541, 0.2714], ["Ge", 0.5041, 0.9959, 0.2714], ["Ge", 0.7459, 0.2541, 0.2714], ["Ge", 0.5041, 0.4959, 0.2714], ["Ge", 0.7459, 0.7541, 0.2714], ["Ge", 0.125, 0.375, 0.2252], ["Sn", 0.375, 0.125, 0.2252], ["Ge", 0.125, 0.875, 0.2252], ["Sn", 0.375, 0.625, 0.2252], ["Ge", 0.625, 0.375, 0.2252], ["Sn", 0.875, 0.125, 0.2252], ["Ge", 0.625, 0.875, 0.2252], ["Sn", 0.875, 0.625, 0.2252], ["Ge", 0.0041, 0.2541, 0.179], ["Ge", 0.2459, 0.9959, 0.179], ["Ge", 0.0041, 0.7541, 0.179], ["Ge", 0.2459, 0.4959, 0.179], ["Ge", 0.5041, 0.2541, 0.179], ["Ge", 0.7459, 0.9959, 0.179], ["Ge", 0.5041, 0.7541, 0.179], ["Ge", 0.7459, 0.4959, 0.179], ["Ge", 0.125, 0.125, 0.1357], ["Ge", 0.375, 0.375, 0.1357], ["Ge", 0.125, 0.625, 0.1357], ["Ge", 0.375, 0.875, 0.1357], ["Ge", 0.625, 0.125, 0.1357], ["Ge", 0.875, 0.375, 0.1357], ["Ge", 0.625, 0.625, 0.1357], ["Ge", 0.875, 0.875, 0.1357], ["Ge", 0.9944, 0.0039, 0.0941], ["Ge", 0.256, 0.2479, 0.0927], ["Ge", 0.0002, 0.5006, 0.0926], ["Ge", 0.2505, 0.7549, 0.0922], ["Ge", 0.5078, 0.9967, 0.0883], ["Ge", 0.7389, 0.26, 0.0913], ["Ge", 0.4954, 0.5062, 0.0896], ["Ge", 0.7487, 0.744, 0.0873], ["Ge", 0.1234, 0.3706, 0.0547], ["Sn", 0.382, 0.13, 0.0389], ["Ge", 0.1243, 0.8846, 0.0535], ["Sn", 0.3631, 0.6285, 0.0378], ["Ge", 0.626, 0.3919, 0.0447], ["Sn", 0.8641, 0.1289, 0.0449], ["Ge", 0.6283, 0.8694, 0.0407], ["Sn", 0.8861, 0.6163, 0.0355], ["Ge", 0.0191, 0.2504, 0.008], ["Ge", 0.2066, 0.0283, 0.006], ["Ge", 0.0127, 0.7807, 0.0013], ["Ge", 0.2217, 0.4775, 0.0001], ["Ge", 0.5226, 0.2647, 0.9966], ["Ge", 0.784, 0.9652, 0.999], ["Ge", 0.4861, 0.7767, 0.9913], ["Ge", 0.757, 0.4712, 0.9884], ["Ga", 0.4452, 0.5324, 0.7753], ["Ga", 0.3041, 0.4721, 0.6937], ["O", 0.8641, 0.6954, 0.7065], ["Ga", 0.1429, 0.1031, 0.6194], ["Ga", 0.241, 0.6977, 0.8288], ["Ga", 0.6421, 0.0449, 0.8528], ["O", 0.3572, 0.0066, 0.7016], ["Ga", 0.3143, 0.3853, 0.8351], ["O", 0.2892, 0.1727, 0.9235], ["Ga", 0.7327, 0.0092, 0.5689], ["Ga", 0.846, 0.902, 0.8104], ["Ga", 0.8986, 0.9757, 0.6419], ["O", 0.6664, 0.5568, 0.9527], ["O", 0.7751, 0.1961, 0.7277], ["O", 0.3469, 0.4167, 0.9757], ["O", 0.4108, 0.7449, 0.8489], ["Hf", 0.3709, 0.9291, 0.8364], ["O", 0.5658, 0.1524, 0.6499], ["Ga", 0.9028, 0.2809, 0.9218], ["O", 0.1224, 0.1163, 0.7251], ["O", 0.1301, 0.1392, 0.8505], ["O", 0.087, 0.7544, 0.9529], ["Ga", 0.4696, 0.3791, 0.5533], ["Ga", 0.8805, 0.0301, 0.9039], ["Ga", 0.331, 0.5024, 0.9276], ["O", 0.0144, 0.6508, 0.5613], ["Ga", 0.1025, 0.8463, 0.7802], ["O", 0.2842, 0.9498, 0.8873], ["Ga", 0.6871, 0.5466, 0.8338], ["Ga", 0.6627, 0.2359, 0.6141], ["O", 0.5246, 0.3004, 0.9393], ["O", 0.7194, 0.1725, 0.5662], ["Ga", 0.6587, 0.7488, 0.5351], ["O", 0.3571, 0.2693, 0.5728], ["O", 0.2696, 0.8031, 0.5034], ["Hf", 0.1503, 0.0837, 0.9073], ["Ga", 0.6737, 0.1393, 0.9365], ["Ga", 0.0593, 0.2675, 0.8326], ["Ga", 0.8968, 0.5614, 0.5392], ["O", 0.9011, 0.8193, 0.6251], ["O", 0.3414, 0.6666, 0.9305], ["O", 0.1274, 0.6289, 0.4711], ["O", 0.9912, 0.0677, 0.6098], ["O", 0.9925, 0.9557, 0.7837], ["O", 0.7592, 0.3652, 0.9474], ["O", 0.2488, 0.4528, 0.8814], ["Ga", 0.4907, 0.2487, 0.6895], ["O", 0.5598, 0.7593, 0.9401], ["O", 0.8047, 0.6938, 0.5514], ["Ga", 0.7596, 0.3223, 0.696], ["Ga", 0.1278, 0.2634, 0.6997], ["Ga", 0.6111, 0.9981, 0.66], ["O", 0.1474, 0.8533, 0.724], ["O", 0.0036, 0.347, 0.8808], ["Hf", 0.9378, 0.1028, 0.7447], ["Ga", 0.6162, 0.4277, 0.9156], ["O", 0.8165, 0.5559, 0.8045], ["O", 0.5807, 0.3667, 0.5981], ["O", 0.299, 0.5584, 0.8027], ["Ga", 0.172, 0.4832, 0.768], ["Ga", 0.4678, 0.2175, 0.8], ["Ga", 0.634, 0.8329, 0.7427], ["O", 0.3459, 0.8954, 0.5809], ["O", 0.7068, 0.5339, 0.6514], ["Ga", 0.0164, 0.0394, 0.5481], ["Ga", 0.4296, 0.2037, 0.9047], ["O", 0.7426, 0.01, 0.6282], ["O", 0.0102, 0.5858, 0.8711], ["O", 0.1758, 0.3596, 0.809], ["O", 0.9228, 0.0112, 0.6948], ["O", 0.7673, 0.3154, 0.4876], ["O", 0.799, 0.0254, 0.7745], ["O", 0.6037, 0.361, 0.6901], ["Ga", 0.9587, 0.6159, 0.815], ["Ga", 0.0689, 0.3404, 0.5304], ["Ga", 0.8173, 0.2813, 0.5378], ["O", 0.8269, 0.4339, 0.5649], ["Hf", 0.991, 0.7599, 0.8932], ["O", 0.7108, 0.8113, 0.7911], ["Ga", 0.7024, 0.6957, 0.9247], ["O", 0.849, 0.73, 0.9254], ["Ga", 0.9256, 0.3827, 0.7577], ["Ga", 0.9315, 0.8016, 0.5674], ["Ga", 0.1991, 0.9938, 0.7038], ["O", 0.964, 0.2258, 0.5418], ["O", 0.2246, 0.4865, 0.6443], ["O", 0.1323, 0.1577, 0.9914], ["O", 0.338, 0.7649, 0.6741], ["O", 0.1773, 0.9646, 0.9574], ["O", 0.6377, 0.6796, 0.8701], ["O", 0.4773, 0.5119, 0.9012], ["O", 0.787, 0.9808, 0.8579], ["Ga", 0.2724, 0.3618, 0.6104], ["O", 0.1835, 0.2404, 0.6452], ["O", 0.5421, 0.4397, 0.509], ["Ga", 0.5534, 0.458, 0.6457], ["O", 0.5464, 0.9171, 0.8454], ["O", 0.4865, 0.8537, 0.7661], ["Ga", 0.2837, 0.1736, 0.5347], ["O", 0.0441, 0.0281, 0.4924], ["O", 0.3729, 0.4818, 0.5778], ["O", 0.5577, 0.103, 0.8977], ["O", 0.9849, 0.4649, 0.5022], ["O", 0.6727, 0.4195, 0.864], ["O", 0.2222, 0.3675, 0.7264], ["O", 0.513, 0.8857, 0.6463], ["Ga", 0.0918, 0.472, 0.8986], ["O", 0.1566, 0.5127, 0.9503], ["O", 0.0163, 0.4997, 0.7747], ["O", 0.5658, 0.6101, 0.7986], ["O", 0.2502, 0.6809, 0.5846], ["O", 0.4072, 0.0937, 0.5188], ["Ga", 0.1964, 0.7215, 0.6971], ["O", 0.9766, 0.343, 0.9678], ["O", 0.9745, 0.2878, 0.712], ["O", 0.0998, 0.6978, 0.6531], ["O", 0.0735, 0.8788, 0.562], ["O", 0.9135, 0.8899, 0.9881], ["O", 0.792, 0.3061, 0.6399], ["O", 0.1744, 0.7439, 0.8782], ["O", 0.6295, 0.154, 0.9894], ["O", 0.3999, 0.3586, 0.6619], ["O", 0.406, 0.2595, 0.8521], ["O", 0.1863, 0.2654, 0.5], ["O", 0.1698, 0.1033, 0.5639], ["O", 0.8024, 0.4492, 0.7263], ["Hf", 0.2459, 0.8179, 0.9311], ["O", 0.3703, 0.8616, 0.9741], ["O", 0.6189, 0.1249, 0.4771], ["O", 0.4281, 0.3766, 0.7889], ["Ga", 0.4756, 0.6732, 0.8973], ["O", 0.4361, 0.5517, 0.7178], ["O", 0.1324, 0.4133, 0.5761], ["O", 0.4917, 0.9074, 0.4866], ["O", 0.6217, 0.7045, 0.7087], ["O", 0.8621, 0.8684, 0.4681], ["O", 0.9891, 0.1375, 0.9245], ["Hf", 0.1181, 0.5749, 0.6051], ["Ga", 0.941, 0.697, 0.659], ["O", 0.6253, 0.9008, 0.5558], ["O", 0.5023, 0.7185, 0.5522], ["O", 0.7592, 0.9981, 0.945], ["O", 0.0089, 0.9329, 0.8939], ["O", 0.949, 0.2508, 0.7911], ["Ga", 0.6732, 0.1089, 0.7568], ["O", 0.6674, 0.7178, 0.4812], ["O", 0.7873, 0.1827, 0.9001], ["Ga", 0.4621, 0.881, 0.5409], ["O", 0.483, 0.6012, 0.6366], ["Ga", 0.8213, 0.4582, 0.6214], ["O", 0.2525, 0.8493, 0.8026], ["Ga", 0.7489, 0.5927, 0.7044], ["Ga", 0.4456, 0.0028, 0.7469], ["Ga", 0.4753, 0.6866, 0.6849], ["O", 0.8698, 0.9524, 0.5523], ["Ga", 0.2155, 0.8188, 0.5556], ["O", 0.389, 0.0666, 0.797], ["Ga", 0.5756, 0.7683, 0.8223], ["O", 0.6227, 0.9823, 0.7185], ["O", 0.6132, 0.1469, 0.8088], ["Ga", 0.4057, 0.6327, 0.5853], ["O", 0.2117, 0.5857, 0.7234], ["O", 0.9479, 0.5471, 0.6329], ["Ga", 0.3572, 0.904, 0.6413], ["O", 0.363, 0.3672, 0.4678], ["O", 0.2089, 0.976, 0.6461], ["O", 0.0992, 0.6931, 0.796], ["O", 0.9163, 0.7728, 0.8355], ["O", 0.507, 0.1715, 0.7395]]}, "definitions": "The barrier for holes is the channel's valence edge less the insulator's, and that for electrons is the insulator's conduction edge less the channel's. By our own rule, the glass's valence edge passes over one filled level for every 20 anions, which in oxides usually puts it 0.2 to 0.7 eV under the highest, and with nitrogen can put it further. Its conduction edge passes over up to as many empty levels that are spread over fewer than ten atoms.", "notes_on_the_results": {"caveats": ["The channel has next to no gap in this calculation, and any that the real one has would lower the barrier for electrons."]}, "run_times": ["r²SCAN and HSE06 on the channel's crystal in our DFT code (8 atoms): 55 s on 16 vCPUs (Intel Xeon).", "melt, quench and vibrations of the glass with PET-MAD, 6 runs (120 atoms): 2,593 to 2,874 s each on 4 vCPUs (AMD EPYC).", "r²SCAN relaxation of the glass in our DFT code, 6 runs (120 atoms): 208 to 909 s each on 16 vCPUs (AMD EPYC, Intel Xeon).", "levels of the glass in our DFT code, once with HSE06 and twice with dielectric-dependent PBE0, 6 runs (120 atoms): 415 to 1,217 s each on 16 vCPUs (AMD EPYC, Intel Xeon).", "melt and quench of the insulator on the channel with PET-MAD, 10 runs (257 atoms): 720 to 2,070 s each on 16 vCPUs (AMD EPYC, Intel Xeon).", "r²SCAN relaxation of the stack in our DFT code, 10 runs (257 atoms): 458 to 1,048 s each on 16 vCPUs (AMD EPYC, Intel Xeon)."]}